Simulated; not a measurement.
{"formula": "BaCaNi4Si2", "space_group": "P-6m2", "property": "electric field gradients and quadrupole couplings", "method": {"name": "r²SCAN", "program": "our DFT code", "known_error": "In our tests on 74 crystals, 83 quadrupole couplings of various elements lay typically 10% from the measured ones, and within 25% four times in five, though small ones can be far off."}, "notes": ["The gradients are for atoms at rest. Vzz is the tensor's principal value of largest size. A coupling is the size of eQVzz/h, for the isotope's tabulated quadrupole moment Q (Stone, IAEA, INDC(NDS)-0833, 2021). A site's number counts its element's sites in the structure's order."], "caution": "Some of these results are doubtful; see the notes after them.", "structure": {"cell": {"a": 3.993, "c": 10.554}, "sites": [["Ba", "1a", 0, 0, 0], ["Ca", "1d", "1/3", "2/3", 0.5], ["Ni", "2g", 0, 0, 0.3008], ["Ni", "2h", "1/3", "2/3", 0.2326], ["Si", "2i", "2/3", "1/3", 0.268]], "relaxed_in": "r²SCAN", "starting_structure": "a calculated one from the Open Quantum Materials Database"}, "values": {"sites": {"Ba": {"Vzz_1e21_V_per_m2": -27.0, "asymmetry": 0.0, "Vzz_axis": "along c (towards a neighbouring Ni)", "isotope": "137Ba", "quadrupole_coupling_size_MHz": 154, "highest_NQR_line_MHz": 77.0}, "Ca": {"Vzz_1e21_V_per_m2": -3.72, "asymmetry": 0.0, "isotope": "43Ca", "quadrupole_coupling_size_MHz": 3.67, "highest_NQR_line_MHz": 0.787}, "Ni1": {"Vzz_1e21_V_per_m2": 3.77, "asymmetry": 0.0, "isotope": "61Ni", "quadrupole_coupling_size_MHz": 14.8, "highest_NQR_line_MHz": 7.39}, "Ni2": {"Vzz_1e21_V_per_m2": 4.67, "asymmetry": 0.0, "isotope": "61Ni", "quadrupole_coupling_size_MHz": 18.3, "highest_NQR_line_MHz": 9.14}, "Si": {"Vzz_1e21_V_per_m2": 5.36, "asymmetry": 0.0}}}, "ground_state": {"method": "r²SCAN", "program": "our DFT code", "energy_above_hull_meV_per_atom": 19, "magnetic_order": "none"}, "notes_on_the_results": {"notes": ["The gradient at Ni1 and Ni2 is less sure than the known error says. In our repeats of gradients over 0.3 × 10²¹ V/m² that passed our other checks, our DFT code's and VASP's sizes differed by over a quarter at 17 of 48 sites of Ni and 12 of 44 of Ir, against 4% of all others.", "At Ca, Ni1, Ni2 and Si, a coarser mesh of k-points may change the gradient by up to a quarter, or by 0.04 × 10²¹ V/m² where it is small."]}, "run_times": {"this_property": ["Our DFT code, r²SCAN single point with electric field gradients (8 atoms, 3,528 k-points): 21 s on 16 vCPUs (AMD EPYC).", "Our DFT code, r²SCAN single point with electric field gradients (8 atoms, 1,536 k-points): 44 s on 4 vCPUs (AMD EPYC).", "Together these used 8.5 vCPU-minutes."]}}